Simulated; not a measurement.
{"formula": "C4H32Ca3O26P2", "space_group": "P-1", "property": "relaxed structure and formation energy", "method": {"name": "r²SCAN+rVV10", "program": "dft", "known_error": "On molecular and organic crystals with hydrogen in our tests, none with a Hubbard U, it put 14 formation energies 0.1 eV per atom below their measured enthalpies, and made volumes 5% too small, on average. Its competing phases and elements may have used any of our builds. Put on one zero, their energies agreed within 0.13 meV per atom in nine of ten, but about one magnetic run in fifty ended in another state."}, "notes": ["The hull is built from a list of measured and predicted phases of these elements, in the same method. Most of those were relaxed by a learned potential and then loosely by DFT, which in a few left the potential's cell as it was.", "The formation energy leaves out zero-point energy, which matters with so much hydrogen.", "The cohesive energy is relative to free atoms, and not to free molecules.", "An organic compound can lie far above the hull and still keep, since its bonds change only over high barriers.", "The groups are judged by their atoms' distances, and leave out bonds to metals.", "A label such as Ca1 counts that element's sites, in the structure's order.", "Our list of phases has no other structure of this formula, so none was compared.", "In a crystal of molecules, the gap in r²SCAN+rVV10 was typically 35 to 45% narrower than by G₀W₀ in our tests."], "values": {"formation_energy_eV_per_atom": -1.396, "energy_above_hull_meV_per_atom": 59, "cohesive_energy_eV_per_atom": 4.28, "band_gap_eV": 5.47, "gap_is_direct": false, "least_direct_gap_eV": 5.53, "density_g_per_cm3": 1.95, "volume_Å3_per_atom": 8.61, "magnetic_order": "none", "covalent_groups_of_non_metals_per_formula_unit": {"H2O": 14, "C2H2O6P": 2}, "dimensions_of_bonding": 0, "is_polar": false, "nearest_neighbours_Å": {"H–O": 0.97, "H–C": 1.09, "C–O": 1.26, "P–O": 1.53, "Ca–O": 2.3}, "neighbours": {"Ca1": "6 O (2 at 2.30, 2 at 2.31 and 2 at 2.37 Å) [CaO₆ octahedron, angles 83 to 97°]", "Ca2": "8 O at 2.37 to 2.53 Å", "H1, H7, H9, H12 and H14": "1 O at 0.98 to 0.99 Å, facing 1 O at 1.70 to 1.73 Å (O–H···O 164 to 178°)", "H2": "1 C at 1.09 Å", "H3, H4, H6, H8, H10, H13, H15 and H16": "1 O at 0.97 to 0.98 Å, facing 1 O at 1.77 to 1.98 Å (O–H···O 148 to 179°)", "H5": "1 O at 0.97 Å, facing 1 O at 2.13 Å (O–H···O 158°)", "H11": "1 O at 0.97 Å, facing 1 O at 2.34 Å (O–H···O 158°)", "C1": "1 H at 1.09 Å, 1 O at 1.42 Å, 1 C at 1.51 Å (O–C–C 109°) and 1 P at 1.84 Å", "C2": "2 O at 1.26 Å (124° apart) and 1 C at 1.51 Å", "P": "3 O (2 at 1.53 and 1 at 1.54 Å) and 1 C at 1.84 Å", "O1 and O12": "1 P at 1.53 to 1.54 Å", "O2, O6, O7, O8, O9, O11 and O13": "2 H at 0.97 to 0.99 Å (104 to 109° apart) and 1 Ca at 2.37 to 2.53 Å", "O3": "1 P at 1.53 Å and 1 Ca at 2.31 Å", "O4": "1 H at 0.98 Å, 1 C at 1.42 Å and 1 Ca at 2.47 Å", "O5 and O10": "1 C at 1.26 Å and 1 Ca at 2.30 to 2.37 Å"}, "lowest_mixture_of_other_formulas": [{"formula": "CaHPO4·2H2O", "space_group": "Cc", "share_of_atoms": 0.388, "formation_energy_eV_per_atom": -1.915, "structure_is_from": "the Materials Project"}, {"formula": "CaCO3·6H2O", "space_group": "C2/c", "share_of_atoms": 0.343, "formation_energy_eV_per_atom": -1.38, "structure_is_from": "the Materials Project"}, {"formula": "H2O", "space_group": "R-3", "share_of_atoms": 0.224, "formation_energy_eV_per_atom": -1.067, "structure_is_from": "the Materials Project"}, {"formula": "C", "share_of_atoms": 0.045}], "energy_above_that_mixture_meV_per_atom": 59}, "measured": ["Measured at 150 K: a = 6.299 Å, b = 9.252 Å, c = 11.208 Å, α = 66.71°, β = 86.19° and γ = 87.21° (Demadis and Papadaki, ACS Applied Materials & Interfaces, 2010; COD 4510948). The relaxed volume is 3.6% smaller. In the measured cell, the relaxed fractional coordinates put every atom but H within 0.15 Å of its measured place, and every H within 0.31 Å. A measured place of H is often rough, above all where it was found with X-rays, which hardly see H and put it too near the atom that it is bonded to.", "Measured: volume 8.93 Å³/atom (150 K, diffraction)."], "structure": {"cell": {"a": 6.158, "b": 9.174, "c": 11.151, "alpha": 66.75, "beta": 85.94, "gamma": 86.79}, "sites": [["Ca", "1a", 0, 0, 0], ["Ca", "2i", 0.4389, 0.3945, 0.2893], ["H", "2i", 0.04, 0.4994, 0.684], ["H", "2i", 0.0679, 0.8613, 0.7644], ["H", "2i", 0.0544, 0.1577, 0.4148], ["H", "2i", 0.0915, 0.6537, 0.239], ["H", "2i", 0.1114, 0.5362, 0.8506], ["H", "2i", 0.1576, 0.2585, 0.5462], ["H", "2i", 0.2125, 0.6605, 0.5196], ["H", "2i", 0.282, 0.5017, 0.9543], ["H", "2i", 0.2861, 0.4771, 0.5577], ["H", "2i", 0.2934, 0.8917, 0.5419], ["H", "2i", 0.321, 0.8019, 0.9108], ["H", "2i", 0.3984, 0.2347, 0.5858], ["H", "2i", 0.3764, 0.287, 0.8895], ["H", "2i", 0.3987, 0.9738, 0.8288], ["H", "2i", 0.4038, 0.7559, 0.1703], ["H", "2i", 0.4345, 0.95, 0.6275], ["C", "2i", 0.108, 0.1336, 0.2454], ["C", "2i", 0.2122, 0.2364, 0.1141], ["P", "2i", 0.2023, 0.9247, 0.3008], ["O", "2i", 0.0879, 0.8418, 0.4362], ["O", "2i", 0.0915, 0.5399, 0.259], ["O", "2i", 0.1384, 0.859, 0.2025], ["O", "2i", 0.1586, 0.1933, 0.3396], ["O", "2i", 0.1721, 0.2077, 0.0162], ["O", "2i", 0.2377, 0.5807, 0.8698], ["O", "2i", 0.2728, 0.5649, 0.5885], ["O", "2i", 0.2979, 0.3116, 0.5245], ["O", "2i", 0.3081, 0.9095, 0.9067], ["O", "2i", 0.3339, 0.3447, 0.1085], ["O", "2i", 0.3664, 0.8583, 0.6231], ["O", "2i", 0.4489, 0.923, 0.3113], ["O", "2i", 0.4902, 0.33, 0.82]], "relaxed_in": "r²SCAN+rVV10", "before_relaxation": {"source": "a measured one from the Crystallography Open Database", "space_group": "P-1", "cell": {"a": 6.299, "b": 9.252, "c": 11.208, "alpha": 66.71, "beta": 86.19, "gamma": 87.21}, "sites": [["Ca", "1a", 0, 0, 0], ["Ca", "2i", 0.4357, 0.3916, 0.2908], ["H", "2i", 0.007, 0.496, 0.6883], ["H", "2i", 0.0523, 0.8633, 0.7599], ["H", "2i", 0.071, 0.163, 0.4029], ["H", "2i", 0.105, 0.633, 0.253], ["H", "2i", 0.146, 0.549, 0.852], ["H", "2i", 0.186, 0.263, 0.5498], ["H", "2i", 0.227, 0.65, 0.5283], ["H", "2i", 0.271, 0.514, 0.944], ["H", "2i", 0.284, 0.491, 0.5618], ["H", "2i", 0.311, 0.887, 0.562], ["H", "2i", 0.337, 0.824, 0.922], ["H", "2i", 0.385, 0.238, 0.583], ["H", "2i", 0.392, 0.294, 0.877], ["H", "2i", 0.392, 0.971, 0.85], ["H", "2i", 0.424, 0.74, 0.178], ["H", "2i", 0.43, 0.929, 0.6316], ["C", "2i", 0.1056, 0.1311, 0.2469], ["C", "2i", 0.2084, 0.2348, 0.1159], ["P", "2i", 0.1967, 0.924, 0.3012], ["O", "2i", 0.0902, 0.8413, 0.4366], ["O", "2i", 0.103, 0.5399, 0.2697], ["O", "2i", 0.1274, 0.861, 0.2038], ["O", "2i", 0.1569, 0.1913, 0.3409], ["O", "2i", 0.1703, 0.2059, 0.0182], ["O", "2i", 0.2478, 0.5827, 0.8681], ["O", "2i", 0.2774, 0.5658, 0.5895], ["O", "2i", 0.3017, 0.3066, 0.5272], ["O", "2i", 0.3078, 0.9159, 0.9089], ["O", "2i", 0.3258, 0.3429, 0.111], ["O", "2i", 0.3751, 0.8589, 0.6231], ["O", "2i", 0.4384, 0.9224, 0.307], ["O", "2i", 0.4929, 0.3316, 0.8222]]}}, "notes_on_the_results": {"notes": ["DFT reaches this structure both by itself and after a learned potential has taken the relaxation's first steps. No distortion of lower symmetry was looked for, except any that an order of spins or orbitals brings, so the crystal may be unstable against one.", "Through its 6 O, Ca1 shares corners with 2 P. Through its 8 O, Ca2 shares no corner. Through its 3 O, P shares a corner with 1 Ca. That count leaves out C.", "The strongest bonds, judged by their lengths, form separate Ca₃H₃₂C₄P₂O₂₆ groups, and the shortest contact between those is H–O at 1.70 Å. Between atoms other than H it is O–O at 2.68 Å.", "The formation energy is relative to fcc Ca, H₂ molecules, graphite, black P (measured enthalpies usually start from red P or else from white P, which lies higher) and O₂ molecules.", "No moments survive from a start with parallel spins.", "The band gap is indirect, from the zone-boundary point k = (0.5, 0.5, 0) to Γ. The least direct gap lies at a point near k = (−0.32, 0.46, 0.16). Here k is in the reciprocal axes of the conventional cell."]}, "run_times": {"relaxation_and_ground_state": ["The learned potential PET-MAD, first guess at the structure, which DFT may not use (67 atoms): 32 s on 4 vCPUs (Intel Xeon).", "r²SCAN+rVV10 single point, 2 runs (67 atoms, 24 k-points, spin-polarised): 30 to 31 s each on 16 vCPUs (Intel Xeon).", "r²SCAN+rVV10 relaxation, 3 runs (67 atoms): from 22 s (12 k-points, 10 steps) to 81 s (24 k-points, 11 steps) on 16 vCPUs, summing to 2.1 min.", "r²SCAN+rVV10 single point with band energies, 3 runs (67 atoms, 24 k-points): from 15 s (bands at 30 k-points) to 33 s (bands at 56 k-points) on 16 vCPUs, summing to 73 s.", "Together these used 72 vCPU-minutes."]}}